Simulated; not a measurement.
{"formula": "Rb2Mn(HPO4)(H2PO4)F2", "space_group": "P2_1", "property": "magnetic ordering temperature, exchange couplings and magnons", "method": {"name": "r²SCAN+U (U = 1.7 eV on Mn) fit to collinear orders' energies, with a classical Monte Carlo", "program": "The DFT code and UppASD 6.0.2", "known_error": "On oxides and fluorides with a U it was mostly too low, and came within a quarter of the measured ordering temperature for 7 of 9 in our first test but only 1 of 11 in a second, where it gave 0.1 to 2 times the measured one, and it was far too high for a ferromagnetic iodide."}, "notes": ["These values belong to the calculated collinear order, which may well not be the real one, and another order would have others.", "The couplings are from the energies of collinear orders, with the relaxed crystal held. 17 runs were made, in cells of up to 72 atoms. The k-meshes have 12 to 27 points.", "The Curie–Weiss temperature is much rougher than an ordering temperature, and can have the wrong sign where couplings compete.", "A coupling's neighbours are the number of such pairs that an atom of its first site has, on average.", "With the same couplings, quantum spins S would have mean-field and Curie–Weiss temperatures (S + 1)/S times as large as these classical ones.", "With a U the couplings and magnons may still be too strong. Classical spins order too low, which can hide that in the temperature.", "The remaining notes are on the crystal's structure and ground state.", "In our tests on oxides, the gap in r²SCAN with a U missed measured ones by 0.5 eV on average, and was about as often too wide as too narrow.", "r²SCAN+U can choose the wrong magnetic order, or give one to a crystal that really has none."], "caution": "Some of these results are doubtful; see the notes after them.", "values": {"curie_temperature_K": 5.2, "mean_field_temperature_K": 12, "curie_weiss_temperature_K": 12, "model_keeps_the_order": true, "magnon_bandwidth_meV": 3.2, "mean_spins_with_what_they_induce_μB": {"Mn": 4.0}, "chief_couplings": [{"pair": "Mn–Mn", "distance_Å": 5.8, "neighbours": 2, "J_meV": 0.73}, {"pair": "Mn–Mn", "distance_Å": 5.85, "neighbours": 2, "J_meV": 0.86}]}, "structure": {"cell": {"a": 7.401, "b": 7.879, "c": 8.584, "beta": 114.71}, "sites": [["Rb", "2a", 0.1312, 0, 0.4426], ["Rb", "2a", 0.1349, 0.8265, 0.9397], ["Mn", "2a", 0.4996, 0.1606, 0.2476], ["H", "2a", 0.022, 0.658, 0.2526], ["H", "2a", 0.2891, 0.3765, 0.5659], ["H", "2a", 0.2889, 0.4488, 0.0596], ["P", "2a", 0.3168, 0.2954, 0.8637], ["P", "2a", 0.3249, 0.5224, 0.3696], ["O", "2a", 0.1561, 0.1774, 0.7436], ["O", "2a", 0.1629, 0.6426, 0.244], ["O", "2a", 0.2066, 0.428, 0.9349], ["O", "2a", 0.21, 0.3943, 0.4376], ["O", "2a", 0.4159, 0.3886, 0.7641], ["O", "2a", 0.422, 0.4336, 0.2679], ["O", "2a", 0.477, 0.2066, 0.0195], ["O", "2a", 0.4792, 0.6164, 0.5228], ["F", "2a", 0.2323, 0.1081, 0.1631], ["F", "2a", 0.233, 0.7147, 0.6651]], "relaxed_in": "r²SCAN+U (U = 1.7 eV on Mn)", "starting_structure": "a calculated one from the Materials Project"}, "ground_state": {"method": "r²SCAN+U", "program": "dft", "energy_above_hull_meV_per_atom": 0, "magnetic_order": "ferromagnetic", "kind_of_order_is_decided_in_this_method": false}, "notes_on_the_results": {"notes": ["They are fitted to E = −Σ J e·e over pairs of unit vectors, so a positive J favours parallel spins. There are 7 couplings, out to 8.6 Å, which take in those of longer bonds. Of the couplings, 5 are too small to tell from none, and taken as none. The fit misses the energies by 0.02 meV per spin, where those energies span 3.2 meV per spin.", "All of one atom's couplings add up to: Mn +3.17 meV.", "In the model this order is stable against every small turn, so no spiral, canting or other order lies lower.", "In one direction its order has next to no stiffness, since its layers or chains are hardly coupled or since couplings cancel, and a lone layer or chain of such spins never quite orders. So the Monte Carlo's figure is only an estimate: the temperature at which the order spreads across the finite sample that was simulated, or across one of its layers. Whether and where the real crystal orders would depend on its anisotropy and on quantum fluctuations, which are left out.", "The magnons are from linear spin-wave theory without anisotropy, and some spins twist almost freely, at least in one direction, so no stiffness is given for the long waves.", "The remaining notes are on the crystal's structure and ground state.", "The magnetic order is undecided, since the lowest states are too close to rank with confidence.", "The gap depends on the order: in r²SCAN+U and on the same k-points, another state, with opposed spins and no net moment, has a gap that is 0.06 eV wider."]}, "run_times": {"this_property": ["r²SCAN+U single point, 17 runs (spin-polarised): from 29 s to 60 s (both of those: 72 atoms, 12 k-points) on 16 vCPUs (Intel Xeon), summing to 12 min.", "UppASD, classical Heisenberg Monte Carlo temperature scan with the model's ground state and spin waves (2 spins and 4 couplings per cell, supercells of some thousands of spins): 22 s on 16 vCPUs (AMD EPYC).", "Together these used 3.4 vCPU-hours."]}}